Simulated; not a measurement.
{"film": "amorphous InGaZnO₄ of low density (5.24 g/cm³)", "defect": "an oxygen vacancy", "method": "Plane-wave PAW DFT in VASP 6.6.1, with the potentials In_d, Ga_d_GW, Zn, O and H, at 450 eV, in a periodic amorphous cell of about 72 metal atoms, made self-consistent at the one k-point (¼, ¼, ¼). Each run begins with a rough one in PBEsol, which in a charged cell gives a BRMIX warning, as it starts from neutral atoms. Every run is a single point at a structure that r²SCAN relaxed in our DFT code, in a cell that a learned potential had quenched. A defect's structure is a minimum from a search about one site. It needn't be the lowest there, nor its charge the stable one. The cell has one defect for about 100 O, and a uniform background cancels any charge. Its O are matched to the perfect film's by the least movement, which also names any vacant site, and a distance from the defect is from the nearest of that site and its H. r²SCAN and LAK are meta-GGAs, and HSE06 is a screened hybrid. A shift is a core electron's binding energy, as XPS sees it, less its element's mean in the perfect cell. An initial-state shift has no hole, and is that of the depth of r²SCAN's 1s level, for the metals too. A shift with the hole comes from the cost in total energy of taking an electron from one atom's O 1s, In 3d, Ga 2p or Zn 2p shell and out of the cell, while the valence electrons relax, without spin, and the atoms and the other core electrons are held. That cost less the 1s level's depth is set against its mean over eight O, or two atoms of that metal, drawn at random from the perfect cell, and the difference is added to the initial-state shift. A defect's cell is aligned with the perfect one on the levels of the half of the atoms that lie furthest from the defect. The atoms described are any hydroxyl's O, the nearest metal to any H on metal and, where electrons are trapped, the nearby metal or pair of metals whose spheres gain most s electrons in r²SCAN. Beside an H, those must also match the metals that hold the electrons in our DFT code. If that leaves no O or no metal, the most changed one is added, which is that within 4 Å whose 1s level the defect moves most, up or down. In, Ga and Zn count as bonded to O within 2.65, 2.35 and 2.5 Å, and to H within 2.45, 2.2 and 2.25, and H to O within 1.3.", "film's_making": "The film is modelled by 8 cubic, periodic and stoichiometric cells of 168 atoms, with no surface and no hydrogen of their own. A learned potential cooled each from a melt, at 10 K/ps from 1,900 to 700 K, in a swollen box that it then released, which left it less dense, with wider voids. r²SCAN relaxed the cells to zero pressure, though a cube keeps a shear stress of about 1 GPa, and aged them: it put a vacancy (neutral, and +2) or a proton at each O, or a hydride beside each metal atom, relaxed, undid that and relaxed again, and kept any form that was over 0.04 eV lower with no O–O or metal–metal bond. A wider search can still find lower ones. A sputtered or ALD film isn't made so, and its structure may differ.", "known_errors": "An initial-state shift can have the wrong sign beside a defect: in our first 450 or so defects, r²SCAN's hole added 0.4 to 1.0 eV at a hydroxyl, and took 0.3 to 1.0 eV from a metal with trapped electrons, 0.2 ± 0.1 from a hydride's metal and 0.1 ± 0.2 from an O beside a vacancy. Beside a charged defect that was alone, with no free carriers, the shifts would be roughly 0.2 eV higher for each positive charge and lower for each negative one, which can be 100% of them, and that isn't added. The few drawn atoms leave the zero of the shifts with a hole unsure by about 0.04 eV, or 8% of a shift of 0.5 eV. In five defects' cells, a cutoff of 600 eV or four k-points moved r²SCAN's shifts by at most 0.01 eV, or 2% of their mean size. Between gases, such shifts were within about 5% of those of PySCF with all electrons, though each metal had only two or three gases. No larger cell was tried, and no second code has repeated a film.", "lab_check": "Against hydroxyls' measured O 1s shifts in eight crystalline hydroxides and oxyhydroxides, r²SCAN's were 14% (0.16 eV) off on average, mostly too small, which passes our bar of 25%. LAK's and HSE06's were 12% off. In amorphous InGaZnO₄, ZnGa₂O₄ and ZnAl₂O₄, seven separations of O 1s from a metal's line, less the same in that metal's own oxide, were 92% (0.23 eV) off in r²SCAN, which misses that bar, though the sources themselves scatter by 0.1 to 0.3 eV. The shifts of metal–metal bonds in GaSe and InSe had the right sign and were 33% too small, but are too few for a test. No shift at a vacancy or a hydride was checked.", "series": "XPS shifts: oxygen vacancies in amorphous InGaZnO₄ of low density (5.24 g/cm³)", "cell": {"name": "cell 5, site 92", "atoms_with_no_defect": "In24 Ga24 Zn24 O96", "side_Å": 13.19, "film's_density_g/cm³": 5.24}, "charge": "0", "metals_about_the_vacant_site_in_the_perfect_film": "InGaZn2", "atoms_within_4_Å_of_the_defect_or_described_below,_by_their_numbers_in_this_cell,_xyz_in_Å": "the vacant site: 0.00 0.00 0.00; Ga 34: 0.95 -0.86 -0.74; In 3: 1.21 1.16 0.93; Zn 55: -1.27 -1.93 0.75; Zn 64: -0.56 1.47 -1.89; O 155: 0.16 -0.29 -2.51; O 148: 0.32 -2.52 -0.24; O 161: 0.47 2.77 -0.73; O 160: -2.54 -0.57 1.37; O 119: -2.30 1.71 -0.97; O 112: 2.71 -0.77 -1.36; O 159: -1.59 2.38 1.57; O 86: 1.64 -0.18 2.86; Zn 60: -3.16 1.40 0.94; O 115: 3.26 1.56 0.47; Zn 66: 0.11 -1.07 3.57; O 101: 1.04 2.47 2.60; O 117: -0.63 -2.69 2.54; In 15: -1.36 3.66 0.00; O 133: -0.98 0.70 3.80", "atoms": [{"line": "O 1s of atom 112", "is": "the most changed O within 4 Å", "neighbours_(and_how_many_O_each_metal_has)": "Ga at 1.86 Å (3 O), In at 2.12 Å (5 O), In at 2.19 Å (5 O)", "from_the_defect_Å": 3.13, "in_the_perfect_film": "Ga at 1.83 Å (4 O), In at 2.15 Å (5 O), In at 2.18 Å (5 O)", "moved_from_there_Å": 0.06, "initial-state_shift_in_r²SCAN_eV": 0.29, "of_which_the_change_from_the_perfect_film_eV": -0.24, "shift_with_the_hole_eV": {"r²SCAN": 0.08, "LAK": 0.11, "HSE06": 0.13}}, {"line": "In 3d of atom 3", "is": "a metal with a share of the trapped electrons", "neighbours": "O at 2.12, 2.14, 2.39 and 2.43 Å; nearest metal Ga at 2.64 Å", "from_the_defect_Å": 1.92, "in_the_perfect_film": "O at 2.08, 2.10, 2.10, 2.26 and 2.30 Å; nearest metal Ga at 2.92 Å", "moved_from_there_Å": 0.24, "s_electrons_gained_in_r²SCAN": 0.13, "initial-state_shift_in_r²SCAN_eV": 0.49, "of_which_the_change_from_the_perfect_film_eV": 0.18, "shift_with_the_hole_eV": {"r²SCAN": 0.02, "LAK": 0.02, "HSE06": 0.01}}, {"line": "Ga 2p of atom 34", "is": "a metal with a share of the trapped electrons", "neighbours": "O at 1.84, 1.86 and 2.02 Å; nearest metal In at 2.64 Å", "from_the_defect_Å": 1.48, "in_the_perfect_film": "O at 1.80, 1.83, 1.85 and 1.95 Å; nearest metal Zn at 2.81 Å", "moved_from_there_Å": 0.45, "s_electrons_gained_in_r²SCAN": 0.07, "initial-state_shift_in_r²SCAN_eV": 0.67, "of_which_the_change_from_the_perfect_film_eV": 0.24, "shift_with_the_hole_eV": {"r²SCAN": 0.16, "LAK": 0.14, "HSE06": 0.16}}], "other_atoms_within_4_Å": {"columns": "the atom (and its neighbours), its distance from the defect in Å, its initial-state shift in r²SCAN, and the change in that from the perfect film, in eV", "rows": ["Zn 55 (4 O, was 5 O) 2.43 0.55 0.33", "Zn 64 (4 O, was 5 O) 2.46 0.64 0.26", "O 155 (InGa2Zn) 2.53 1.19 0.17", "O 148 (InGaZn2) 2.55 0.44 0.22", "O 161 (In2GaZn) 2.90 0.61 0.00", "O 160 (InGaZn2) 2.94 0.28 0.23", "O 119 (InGaZn2) 3.03 0.12 0.07", "O 159 (InGaZn) 3.26 -0.17 0.00", "O 86 (InGaZn) 3.31 -0.35 -0.21", "Zn 60 (5 O) 3.58 0.06 0.10", "O 115 (In3) 3.64 0.02 -0.20", "Zn 66 (4 O) 3.73 0.24 -0.05", "O 101 (InGa2) 3.73 0.07 -0.01", "O 117 (In2Zn2) 3.75 0.14 0.02", "In 15 (6 O) 3.91 0.18 0.01", "O 133 (Ga2Zn) 3.98 0.03 -0.03"]}, "initial-state_shifts_in_r²SCAN_of_the_cell's_95_O": {"mean_change_from_the_perfect_film_of_the_12_within_4_Å_eV": 0.0, "greatest_eV": {"here": 1.19, "at_the_same_sites_in_the_perfect_film": 1.01}, "number_over_+0.8_eV": {"here": 1, "at_the_same_sites_in_the_perfect_film": 1}}, "mean_seconds_for_one_hole_on_16_vCPUs,_with_the_last_two_starting_from_r²SCAN's_orbitals": {"the start in PBEsol": 226, "r²SCAN": 395, "LAK": 491, "HSE06": 2212}, "run_times": ["r²SCAN ground state, with core levels and field gradients, in VASP, 2 runs (167 to 168 atoms): 764 to 1,688 s each on 16 vCPUs (AMD EPYC, Intel Xeon).", "single points with a core hole in r²SCAN, then LAK, then HSE06, in VASP, 3 runs (167 atoms): 2,086 to 4,957 s each on 16 vCPUs (Intel Xeon).", "LAK ground state, with core levels and field gradients, in VASP (167 atoms): 665 s on 16 vCPUs (Intel Xeon).", "HSE06 ground state, with core levels and field gradients, in VASP (167 atoms): 2,164 s on 16 vCPUs (AMD EPYC)."]}